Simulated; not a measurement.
{"formula": "Sr6Se5", "space_group": "C2/m", "property": "dielectric response", "method": {"name": "r²SCAN perturbation theory for the field, and r²SCAN+rVV10 finite displacements for the vibrations, at 0 K", "program": "dft", "known_error": "In our tests against measurements, in r²SCAN, electronic permittivities of main-group and closed-shell compounds were typically 4% too high (65 crystals), and static ones under 20 were 4% off (85, mostly measured at room temperature)."}, "notes": ["In our tests on crystals that have gaps under 1.5 eV and no Pb or Bi, the electronic permittivity was up to 40% off.", "The indices and the reflectance, at normal incidence, hold well below the gap and above the vibrations, and the polarisability is by Clausius and Mossotti's relation. A single permittivity is a mean over directions, and the single index and the reflectance follow from the mean electronic permittivity. The principal indices are listed lowest first, and the birefringence is their spread.", "Tensors have x along a and y in the plane of a and b, and a Born tensor is that of the atom at its site's listed position, with a row for each direction of the field. An element's sites are numbered in the structure's order.", "The listed frequencies are harmonic, at Γ and transverse, with each degenerate set given once. Stability away from Γ wasn't calculated."], "caution": "Some of these results are doubtful; see the notes after them.", "structure": {"cell": {"a": 7.625, "b": 13.206, "c": 7.627, "beta": 109.5}, "sites": [["Sr", "4i", 0.252, 0, 0.7492], ["Sr", "8j", 0.2482, 0.3346, 0.7484], ["Se", "2a", 0, 0, 0], ["Se", "4g", 0, 0.3322, 0], ["Se", "4h", 0, 0.1665, 0.5]], "relaxed_in": "r²SCAN+rVV10", "starting_structure": "a guess, made by putting other elements into a known structure and scaling its cell"}, "values": {"static_permittivity": 12.6, "electronic_permittivity": 6.71, "ionic_permittivity": 5.85, "refractive_index": 2.59, "principal_refractive_indices": [2.581, 2.596, 2.596], "birefringence": 0.016, "reflectance_below_the_gap": 0.196, "electronic_polarisability_Å3_per_formula_unit": 56.7, "static_permittivity_tensor": [[12.6, 0, 0], [0, 12.6, 0], [0, 0, 12.5]], "electronic_permittivity_tensor": [[6.69, 0, 0.04], [0, 6.74, 0], [0.04, 0, 6.71]], "born_charges_e": [{"site": "Sr1", "mean": 2.17, "tensor": [[2.23, 0, -0.01], [0, 2.06, 0], [-0.01, 0, 2.22]]}, {"site": "Sr2", "mean": 2.21, "tensor": [[2.18, -0.02, 0], [-0.13, 2.27, -0.02], [-0.01, 0.01, 2.18]]}, {"site": "Se1", "mean": -2.62, "tensor": [[-2.68, 0, -0.43], [0, -2.27, 0], [-0.44, 0, -2.91]]}, {"site": "Se2", "mean": -2.61, "tensor": [[-2.35, 0, 0.21], [0, -2.55, 0], [0.23, 0, -2.92]]}, {"site": "Se3", "mean": -2.68, "tensor": [[-2.9, 0, 0.01], [0, -2.92, 0], [0.01, 0, -2.21]]}], "infrared_active_frequencies_cm-1": [86, 92, 94, 96, 120, 121, 126, 130, 131, 135, 142, 145, 145, 148, 150], "permittivity_that_each_adds": [0.25, 0.17, 0.17, 0.1, 0.0, 0.03, 0.34, 0.47, 0.63, 0.5, 1.0, 0.99, 0.92, 0.23, 0.05], "other_optical_frequencies_cm-1": [76, 82, 90, 95, 99, 102, 111, 120, 125, 129, 139, 148, 150, 152, 163], "highest_polar_longitudinal_frequency_cm-1": 188}, "ground_state": {"method": "r²SCAN+rVV10", "program": "dft", "energy_above_hull_meV_per_atom": 43, "magnetic_order": "none"}, "notes_on_the_results": {"notes": ["The least direct gap is only 0.47 eV in r²SCAN+rVV10, whose gaps are usually too narrow, so the electronic permittivity and the figures that grow with it may be too large. In our tests r²SCAN's ε∞ was 7% above measurement in GaAs, but 29% in Cu₂O, whose band edge has d states.", "Of the 5.85 that the ions add to the mean permittivity, 1.00 comes from the vibration at 142 cm⁻¹ (kinetic energy 76% Se and 24% Sr), 0.99 from that at 145 cm⁻¹ (53% Se and 47% Sr) and 0.92 from that at 145 cm⁻¹ (62% Sr and 38% Se). The lowest vibration that adds 0.1 or more is at 86 cm⁻¹ (62% Sr and 38% Se), and adds 0.25. The polar vibrations' mean frequency, weighted by what each adds and taken over inverse squares, is 129 cm⁻¹.", "The lowest optical vibration's kinetic energy is 83% Sr and 17% Se, and the highest one's 97% Sr.", "The structure's symmetry forbids piezoelectricity.", "The remaining notes are on the crystal's structure and ground state.", "In r²SCAN+rVV10, a gap as narrow as this crystal's is often half the real one, or less."]}, "run_times": {"this_property": ["r²SCAN+rVV10 finite-difference Γ-point phonons with their ground state (11 atoms, 96 k-points): 3.5 min on 16 vCPUs (Intel Xeon).", "r²SCAN DFPT permittivity and Born charges with their ground state (11 atoms, 96 k-points, further k-points of its own for the field's response): 89 s on 16 vCPUs (Intel Xeon).", "Together these used 80 vCPU-minutes."]}}